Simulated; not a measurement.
{"formula": "ZrTiSb", "space_group": "P4/nmm", "property": "relaxed structure and formation energy", "method": {"name": "r²SCAN", "program": "dft", "known_error": "On compounds other than oxides and halides in our tests, it missed measured formation enthalpies by 0.06 eV per atom and volumes by 1.6% on average. Its competing phases and elements may have used any of our builds. Put on one zero, their energies agreed within 0.13 meV per atom in nine of ten, but about one magnetic run in fifty ended in another state."}, "notes": ["A learned potential took the relaxation's first steps, and DFT finished it. No distortion of lower symmetry was looked for, except any that an order of spins or orbitals brings, so the crystal may be unstable against one.", "The values with spin–orbit coupling rest on a further run, with no atom moved and the spins started along c. All the others leave it out.", "The hull is built from a list of measured and predicted phases of these elements, in the same method. Most of those were relaxed by a learned potential and then loosely by DFT, which in a few left the potential's cell as it was.", "In our tests the cohesive energies of 22 transition metals missed by 0.4 eV per atom on average, and a compound carries its elements' errors in proportion.", "The states at the Fermi level are averaged over about 0.1 eV.", "The formation energy is relative to ω-Zr (lower in r²SCAN than its usual form), ω-Ti (lower in r²SCAN than its usual form) and rhombohedral Sb."], "caution": "Some of these results are doubtful; see the notes after them.", "values": {"formation_energy_eV_per_atom": -0.73, "energy_above_hull_meV_per_atom": 0, "cohesive_energy_eV_per_atom": 5.04, "band_gap_eV": 0.0, "states_at_fermi_level_per_eV_per_atom": 0.56, "unenhanced_sommerfeld_coefficient_mJ_per_K2_per_mol_of_atoms": 1.31, "density_g_per_cm3": 7.01, "volume_Å3_per_atom": 20.6, "magnetic_order": "antiferromagnetic", "kind_of_order_is_decided_in_this_method": true, "net_moment_μB_per_formula_unit": 0.0, "formation_energy_with_spin_orbit_eV_per_atom": -0.729, "band_gap_with_spin_orbit_eV": 0.0, "states_at_fermi_level_with_spin_orbit_per_eV_per_atom": 0.56, "dimensions_of_bonding": 3, "is_polar": false, "nearest_neighbours_Å": {"Ti–Ti": 2.8, "Ti–Sb": 2.83, "Zr–Sb": 2.93}, "neighbours": {"Zr": "5 Sb (4 at 2.93 and 1 at 2.97 Å), 4 Ti at 3.49 Å and 4 Zr at 3.51 Å", "Ti": "4 Ti at 2.80 Å, 4 Sb at 2.83 Å and 4 Zr at 3.49 Å", "Sb": "4 Ti at 2.83 Å and 5 Zr (4 at 2.93 and 1 at 2.97 Å)"}, "shortest_distances_of_other_pairs_Å": {"Sb–Sb": 3.96}, "lowest_mixture_of_other_formulas": [{"formula": "Zr3TiSb2", "space_group": "Immm", "share_of_atoms": 0.667, "formation_energy_eV_per_atom": -0.748, "structure_is_from": "Alexandria"}, {"formula": "Ti2Sb", "space_group": "Cmce", "share_of_atoms": 0.333, "formation_energy_eV_per_atom": -0.551, "structure_is_from": "our own calculations"}], "energy_above_that_mixture_meV_per_atom": -47}, "structure": {"origin_choice": 2, "cell": {"a": 3.963, "c": 7.87}, "sites": [["Zr", "2c", 0.25, 0.25, 0.3653], ["Ti", "2a", 0.75, 0.25, 0], ["Sb", "2c", 0.25, 0.25, 0.7431]], "relaxed_in": "r²SCAN", "before_relaxation": {"source": "a calculated one from the Alexandria database", "space_group": "P4/nmm", "origin_choice": 2, "cell": {"a": 3.957, "c": 7.93}, "sites": [["Zr", "2c", 0.25, 0.25, 0.3673], ["Ti", "2a", 0.75, 0.25, 0], ["Sb", "2c", 0.25, 0.25, 0.7448]]}}, "notes_on_the_results": {"notes": ["Another structure of this formula, one built by analogy with a form of ZrTiAs, in space group I4/mmm, lies 1 meV per atom above the crystal, which counts as a tie, and has nearly the same volume.", "Only some starts reach its moments, and DFT often gives such a metal moments that the real one lacks, so this one's may not be real.", "In its magnetic order, a distortion strains the crystal by up to 0.8% and shifts atoms by up to 0.02 Å, which is averaged out in the structure that is given."]}, "run_times": {"relaxation_and_ground_state": ["The learned potential PET-MAD, first guess at the structure, which DFT may not use (6 atoms): 10 s on 4 vCPUs (AMD EPYC).", "r²SCAN single point, 18 runs: from 8 s (6 atoms, 64 k-points, spin-polarised) to 80 s (12 atoms, 150 k-points, spin-polarised, light settings) on 4 vCPUs (AMD EPYC), summing to 7.0 min.", "r²SCAN single point, 4 runs (12 atoms, spin-polarised): from 13 s (150 k-points, light settings) to 32 s (400 k-points) on 16 vCPUs (AMD EPYC), summing to 78 s.", "r²SCAN relaxation, 4 runs (spin-polarised): from 8 s (6 atoms, 294 k-points, 5 steps) to 69 s (12 atoms, 168 k-points, 9 steps) on 16 vCPUs, summing to 1.9 min.", "r²SCAN single point with band energies (12 atoms, 400 k-points, bands at 288 k-points, spin-polarised): 60 s on 16 vCPUs (AMD EPYC).", "r²SCAN single point with density of states (12 atoms, 80 k-points, 640-point k-mesh for the density of states, spin-polarised): 24 s on 16 vCPUs (AMD EPYC).", "r²SCAN+SOC single point with density of states (12 atoms, 80 k-points, 640-point k-mesh for the density of states): 1.9 min on 16 vCPUs (AMD EPYC).", "Together these used 2.2 vCPU-hours."]}}